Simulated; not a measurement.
{"material": "amorphous SiO₂/largely crystalline HfO₂ with an oxide layer of 75% Lu and 25% Ge", "family": "dipole layers between amorphous silica and largely crystalline hafnia", "design": {"dopant": "Ge", "codopant": "Lu", "share": 75}, "added_cations_1e14_per_cm2": {"Ge": 1.81, "Lu": 5.44}, "method": "Learned potentials made this structure. NEP89 quenched the two films, and PET-MAD relaxed them, and then, with every mass set to 25 u, melted the middle of the stack at 5000 K, held it at 3200 K for 4.5 ps, cooled it to 1400 K in 9 ps and then to 100 K, and relaxed it. r²SCAN at 500 eV (PAW, Γ point, dipole correction) then relaxed it for up to 12 steps, towards 0.12 eV/Å. Atoms tagged 0 stayed where the potentials put them, and those tagged 2 moved as one body. The undoped stacks' and crystalline oxides' values were calculated beforehand in the DFT code, with the same PAW files. A threshold shift is the vacuum step of a blank, which is the same stack with a layer of HfO₂, less this stack's.", "check_against_measurements": "This method missed its check: for six elements, differences between mean shifts were 0.32 V off, where 0.25 was allowed and predicting no change gives 0.44. That supports a large change's direction, and not its size. The other quantities are unchecked. No measured shift was compared for Ge. No measured shift was compared for Lu.", "limits": "There is no silicon channel, gate metal or fixed charge, and the layer was put at the interface by hand. The potentials have no explicit long-range electrostatics. PET-MAD's energies favour large dipoles more than r²SCAN's do, so it probably exaggerates differences between layers. The slab's free faces can set its gap. The melt's height is fixed by an assumed volume for each oxide, which the added thickness mostly repeats.", "note": "This is one small glass. Its step scatters from glass to glass by 0.6 to 1.2 V, depending on the layer, so only the mean of many is a prediction. A state's shares are as the DFT code divides it among the atoms, and another division would give other shares.", "zero_of_the_shifts": "The blank only adds HfO₂ to HfO₂, which should shift nothing, yet its vacuum step lies 0.26 ± 0.05 V from that of the stack with no layer, for an unknown cause. So the zero of these shifts is unsure by about that much, and those from the blank were mostly more negative than the measured ones. This layer's mean shift is negative from the blank and positive from the stack with no layer, so the calculation doesn't show which way it moves a threshold.", "threshold_shift_of_all_cells_V": {"mean": -0.256, "standard_error": 0.082, "cells": 127, "mean_from_the_stack_with_no_layer": 0.015}, "r2SCAN": {"vacuum_step_hafnia_less_silica_eV": 0.496, "slab_gap_eV": 3.631, "highest_filled_state_shares": {"O": 0.95, "Si": 0.0, "Hf": 0.05, "Lu": 0.0, "Ge": 0.0}, "lowest_empty_state_shares": {"O": 0.67, "Si": 0.18, "Hf": 0.01, "Lu": 0.12, "Ge": 0.02}, "threshold_shift_V": -1.726, "largest_force_left_eV_per_angstrom": 0.17, "dopants": {"Ge": {"effective_coordination_number": 3.86, "oxygen_bond_angstrom": 1.752, "share_of_its_oxygens_on_Si": 0.25, "share_of_its_oxygens_on_Hf": 0.5}, "Lu": {"effective_coordination_number": 4.9, "oxygen_bond_angstrom": 2.17, "share_of_its_oxygens_on_Si": 0.48, "share_of_its_oxygens_on_Hf": 0.38}}, "Si_O_Si_bridges": 43, "oxygens_on_one_Si": 10, "O_O_bonds": 0}, "structure_from_the_learned_potentials": {"cell_angstrom": [10.5, 10.5, 29.0], "elements": "O Si O O Si Si O O O O O Si O Si O Si O O Si O O O O Si Si O Si O Si O Si O O O Si Si O O Si O O O Si O Si O Si Si Si O O O Si Si O O O Si O O O O O O O Si O O O O O O O O O Hf Hf O O O O O O O O Hf O O O O O O O Hf O O O O O O Hf Hf O O O O Hf O Hf Hf O O O Hf Hf O O O O Hf O O O Hf O Hf O O O Hf Hf Hf O Hf O Hf O Hf Hf Hf Hf O O Hf O O Lu O Lu O O O O O O O O Lu Lu Ge Ge Lu O O Lu", "tags": "100000110010011000101101101111001010101110010001001100001110001000001010212211122222122112221212211112211111122111121221112122222222221111221111111111111111111111111", "positions_angstrom": [[8.46, 9.313, 9.572], [5.124, 1.172, 6.12], [5.323, 3.706, 8.458], [8.865, 1.651, 5.823], [7.66, 2.62, 6.342], [10.136, 1.412, 6.793], [7.484, 1.291, 12.328], [3.516, 0.418, 10.316], [8.237, 4.099, 6.089], [4.528, 6.225, 8.464], [0.731, 9.542, 15.034], [8.641, 9.618, 7.95], [7.549, 8.554, 5.098], [2.186, 3.045, 15.672], [3.024, 2.73, 11.633], [0.167, 6.698, 8.484], [8.772, 8.165, 7.248], [3.753, 8.69, 8.925], [2.753, 9.919, 9.28], [9.89, 0.076, 7.671], [9.604, 4.308, 10.024], [4.79, 1.149, 12.393], [0.75, 8.021, 7.688], [8.466, 7.026, 13.068], [3.234, 1.043, 11.763], [2.434, 0.303, 7.984], [7.218, 8.697, 10.52], [9.273, 5.81, 12.289], [2.119, 3.715, 10.692], [3.233, 4.436, 9.807], [5.025, 7.752, 8.508], [9.002, 6.321, 5.279], [6.111, 1.851, 10.191], [10.246, 2.674, 7.821], [9.104, 1.481, 11.902], [6.013, 2.256, 8.655], [9.877, 0.121, 12.221], [3.163, 4.462, 7.06], [10.113, 2.86, 9.452], [1.206, 4.848, 11.436], [6.29, 9.865, 11.1], [3.552, 1.296, 5.74], [1.809, 5.321, 6.758], [0.057, 10.408, 18.002], [9.44, 5.14, 6.308], [1.423, 5.681, 8.311], [2.34, 0.419, 6.374], [10.226, 5.412, 11.05], [8.935, 7.883, 5.639], [7.305, 10.165, 7.225], [1.386, 9.451, 9.887], [9.566, 2.534, 13.018], [4.047, 4.688, 8.452], [1.264, 8.144, 6.138], [5.156, 1.198, 7.758], [0.493, 4.634, 6.038], [6.263, 7.795, 9.594], [6.134, 0.919, 11.501], [9.209, 1.798, 10.291], [9.471, 5.82, 7.785], [0.996, 1.225, 5.968], [10.416, 8.448, 5.235], [1.682, 6.941, 14.988], [2.024, 6.709, 5.892], [6.22, 2.295, 5.63], [6.49, 9.203, 6.177], [7.465, 2.416, 7.946], [5.609, 8.139, 7.032], [10.321, 6.815, 10.08], [2.268, 9.375, 5.851], [1.157, 2.692, 9.916], [5.518, 10.246, 5.442], [4.448, 5.063, 23.852], [5.608, 5.01, 20.228], [6.932, 10.312, 22.084], [8.407, 3.312, 23.471], [9.867, 6.897, 19.747], [5.706, 8.567, 20.243], [9.452, 7.797, 14.093], [1.682, 3.309, 22.086], [4.45, 8.561, 23.849], [6.929, 3.313, 22.089], [9.655, 3.32, 21.884], [4.45, 1.562, 23.849], [4.948, 7.432, 15.628], [5.817, 5.063, 22.379], [4.408, 10.314, 21.892], [5.495, 10.292, 18.237], [7.9, 3.327, 18.368], [1.682, 6.808, 22.088], [2.008, 1.557, 23.899], [9.702, 1.564, 23.838], [8.413, 5.386, 19.674], [0.569, 5.059, 22.371], [8.268, 1.461, 19.923], [7.262, 8.563, 23.9], [2.007, 5.056, 23.901], [0.366, 5.022, 20.272], [3.26, 6.254, 17.849], [9.148, 0.654, 15.089], [1.619, 4.974, 18.498], [0.572, 8.558, 22.368], [4.404, 6.814, 21.893], [5.853, 6.867, 18.347], [8.02, 10.364, 17.982], [4.215, 4.973, 14.732], [6.827, 1.537, 18.414], [5.408, 3.479, 18.189], [6.742, 8.703, 18.386], [0.572, 1.558, 22.368], [7.263, 1.561, 23.899], [7.565, 8.128, 16.466], [0.16, 3.393, 18.258], [9.475, 10.251, 19.699], [4.2, 3.417, 19.812], [2.008, 8.56, 23.899], [3.164, 8.438, 19.711], [6.931, 6.812, 22.089], [1.685, 10.309, 22.082], [3.279, 6.274, 15.855], [2.052, 4.491, 16.405], [8.424, 8.361, 19.42], [9.701, 5.064, 23.845], [9.385, 3.345, 19.759], [9.702, 8.56, 23.84], [8.408, 6.81, 23.472], [4.402, 3.317, 21.894], [9.655, 6.813, 21.883], [7.26, 5.062, 23.902], [3.153, 3.308, 23.478], [8.408, 10.31, 23.469], [5.82, 1.561, 22.377], [9.658, 10.312, 21.883], [3.155, 10.308, 23.475], [0.265, 8.65, 20.308], [6.825, 5.052, 18.564], [5.383, 1.631, 20.149], [4.203, 6.822, 19.69], [3.154, 6.808, 23.478], [5.82, 8.562, 22.377], [4.193, 10.123, 19.806], [7.161, 6.639, 13.912], [0.284, 1.547, 20.173], [1.26, 1.569, 18.315], [3.043, 5.156, 20.058], [0.364, 6.525, 18.121], [7.848, 2.155, 14.509], [2.784, 0.606, 18.991], [0.614, 1.083, 14.133], [6.076, 3.135, 13.996], [3.737, 2.504, 15.602], [6.854, 1.942, 16.39], [6.835, 5.325, 16.421], [2.658, 3.107, 18.627], [8.073, 7.996, 11.728], [1.104, 7.943, 12.439], [1.828, 3.054, 14.088], [10.443, 8.95, 11.13], [5.525, 3.558, 16.036], [0.774, 8.081, 14.109], [6.592, 6.898, 15.619], [9.39, 9.586, 16.342], [2.184, 0.452, 12.744], [1.26, 1.826, 16.237], [4.026, 3.267, 13.568]]}, "structure_after_r2SCAN": {"cell_angstrom": [10.5, 10.5, 29.0], "elements": "O Si O O Si Si O O O O O Si O Si O Si O O Si O O O O Si Si O Si O Si O Si O O O Si Si O O Si O O O Si O Si O Si Si Si O O O Si Si O O O Si O O O O O O O Si O O O O O O O O O Hf Hf O O O O O O O O Hf O O O O O O O Hf O O O O O O Hf Hf O O O O Hf O Hf Hf O O O Hf Hf O O O O Hf O O O Hf O Hf O O O Hf Hf Hf O Hf O Hf O Hf Hf Hf Hf O O Hf O O Lu O Lu O O O O O O O O Lu Lu Ge Ge Lu O O Lu", "tags": "100000110010011000101101101111001010101110010001001100001110001000001010212211122222122112221212211112211111122111121221112122222222221111221111111111111111111111111", "positions_angstrom": [[8.459, 9.323, 9.551], [5.124, 1.172, 6.12], [5.323, 3.706, 8.458], [8.865, 1.651, 5.823], [7.66, 2.62, 6.342], [10.136, 1.412, 6.793], [7.594, 1.284, 12.325], [3.5, 0.428, 10.343], [8.237, 4.099, 6.089], [4.528, 6.225, 8.464], [0.919, 9.645, 15.042], [8.641, 9.618, 7.95], [7.549, 8.554, 5.098], [2.407, 3.216, 15.767], [3.114, 2.774, 11.654], [0.167, 6.698, 8.484], [8.772, 8.165, 7.248], [3.753, 8.69, 8.925], [2.742, 9.92, 9.302], [9.89, 0.076, 7.671], [9.631, 4.264, 9.97], [4.9, 1.185, 12.381], [0.75, 8.021, 7.688], [8.643, 7.052, 12.99], [3.334, 1.092, 11.797], [2.434, 0.303, 7.984], [7.249, 8.689, 10.498], [9.256, 5.714, 12.23], [2.163, 3.703, 10.713], [3.238, 4.447, 9.803], [5.025, 7.752, 8.508], [9.002, 6.321, 5.279], [6.173, 1.849, 10.183], [10.246, 2.674, 7.821], [9.225, 1.43, 11.912], [6.013, 2.256, 8.655], [9.969, 0.068, 12.226], [3.163, 4.462, 7.06], [10.171, 2.813, 9.456], [1.216, 4.824, 11.429], [6.346, 9.868, 11.102], [3.552, 1.296, 5.74], [1.809, 5.321, 6.758], [0.508, 10.613, 18.14], [9.44, 5.14, 6.308], [1.423, 5.681, 8.311], [2.34, 0.419, 6.374], [10.232, 5.344, 11.013], [8.935, 7.883, 5.639], [7.305, 10.165, 7.225], [1.358, 9.441, 9.862], [9.727, 2.504, 12.994], [4.047, 4.688, 8.452], [1.264, 8.144, 6.138], [5.156, 1.198, 7.758], [0.493, 4.634, 6.038], [6.265, 7.808, 9.577], [6.24, 0.922, 11.504], [9.285, 1.75, 10.295], [9.471, 5.82, 7.785], [0.996, 1.225, 5.968], [10.416, 8.448, 5.235], [1.963, 7.097, 14.996], [2.024, 6.709, 5.892], [6.22, 2.295, 5.63], [6.49, 9.203, 6.177], [7.465, 2.416, 7.946], [5.609, 8.139, 7.032], [10.358, 6.783, 10.095], [2.268, 9.375, 5.851], [1.222, 2.674, 9.911], [5.518, 10.246, 5.442], [4.81, 5.23, 23.93], [5.909, 5.136, 20.302], [7.294, 10.479, 22.163], [8.769, 3.48, 23.55], [10.199, 7.061, 19.833], [6.071, 8.789, 20.328], [9.891, 7.884, 13.545], [2.045, 3.476, 22.164], [4.812, 8.728, 23.927], [7.292, 3.481, 22.167], [10.017, 3.488, 21.962], [4.812, 1.729, 23.927], [5.249, 7.573, 15.674], [6.18, 5.23, 22.457], [4.77, 10.482, 21.97], [5.819, 10.485, 18.308], [8.255, 3.508, 18.441], [2.045, 6.976, 22.166], [2.37, 1.724, 23.977], [10.064, 1.732, 23.916], [8.736, 5.551, 19.764], [0.931, 5.227, 22.449], [8.665, 1.657, 20.005], [7.624, 8.731, 23.978], [2.369, 5.224, 23.979], [0.716, 5.199, 20.332], [3.593, 6.418, 17.878], [9.424, 0.811, 15.246], [1.945, 5.17, 18.541], [0.934, 8.726, 22.447], [4.766, 6.982, 21.972], [6.192, 7.04, 18.453], [8.379, 10.54, 18.102], [4.479, 5.112, 14.758], [7.196, 1.73, 18.53], [5.743, 3.574, 18.29], [7.076, 8.885, 18.498], [0.935, 1.726, 22.446], [7.625, 1.729, 23.977], [7.895, 8.286, 16.551], [0.53, 3.516, 18.382], [9.859, 10.427, 19.81], [4.449, 3.413, 19.851], [2.37, 8.728, 23.978], [3.562, 8.677, 19.647], [7.294, 6.979, 22.168], [2.047, 10.477, 22.161], [3.558, 6.427, 15.883], [2.249, 4.716, 16.383], [8.788, 8.531, 19.47], [10.063, 5.232, 23.923], [9.716, 3.536, 19.858], [10.065, 8.728, 23.918], [8.77, 6.978, 23.551], [4.765, 3.485, 21.972], [10.017, 6.981, 21.962], [7.623, 5.229, 23.98], [3.515, 3.476, 23.556], [8.771, 10.478, 23.548], [6.182, 1.729, 22.456], [10.02, 10.48, 21.962], [3.517, 10.476, 23.553], [0.624, 8.81, 20.381], [7.123, 5.189, 18.687], [5.883, 1.794, 20.258], [4.522, 6.96, 19.752], [3.516, 6.976, 23.556], [6.183, 8.73, 22.455], [4.571, 10.338, 19.911], [7.518, 6.769, 14.068], [0.655, 1.721, 20.278], [1.681, 1.813, 18.503], [3.378, 5.265, 20.082], [0.674, 6.707, 18.178], [8.001, 2.16, 14.545], [3.321, 1.354, 19.651], [0.816, 1.253, 14.243], [6.241, 3.173, 14.051], [3.961, 2.682, 15.656], [7.13, 2.101, 16.458], [7.087, 5.466, 16.517], [3.051, 3.383, 18.397], [8.078, 7.928, 11.667], [1.728, 8.264, 12.433], [2.01, 3.178, 14.18], [10.617, 8.833, 11.308], [5.769, 3.696, 16.126], [1.171, 8.257, 14.048], [6.894, 7.053, 15.747], [9.759, 9.783, 16.543], [2.31, 0.572, 12.838], [1.548, 1.969, 16.373], [4.209, 3.396, 13.615]]}, "run_times": ["melt and quench of 2 cells with the learned potential PET-MAD, 64 runs (165 atoms): 2,014 to 6,081 s each on 4 vCPUs (AMD EPYC, Intel Xeon).", "r²SCAN relaxation, 128 runs (165 atoms): 111 to 1,196 s each on 16 vCPUs (AMD EPYC, Intel Xeon).", "HSE06 single point, 4 runs (165 atoms): 721 to 975 s each on 16 vCPUs (AMD EPYC, Intel Xeon)."]}